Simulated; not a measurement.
{"formula": "FeO", "space_group": "C2/c", "property": "phonon spectrum", "method": {"name": "harmonic phonons by finite displacements in r²SCAN+U", "program": "The DFT code for the forces and phonopy 4.13 for the interpolation, with our own scripts for the force constants and sums", "known_error": "In our tests of r²SCAN on magnetic insulators, mostly with a U, the highest optical frequency at Γ, without any longitudinal shift, was typically 1% from the measured one and at worst 35% (17 crystals), and the entropy, which lacks the spins' part, up to 22% too low (4)."}, "notes": ["The force constants are from frozen waves at 20 distinct wavevectors, on a superlattice that is at least 12 Å across.", "Its magnetic state has less symmetry than its space group, as has any distortion that comes with it, which can split modes, and where it makes two kinds of one named point, the softer is listed.", "The LO–TO splitting is from Born charges and ε∞ found by perturbation theory with PBEsol+U, on the crystal as relaxed in PBEsol+U, with a U of 3.5 eV on Fe, so the longitudinal modes and the highest frequency are less sure than the rest.", "The optical frequencies at Γ are without the shift of the longitudinal modes.", "The sums over the modes are given whether or not the crystal survives to each temperature, and leave out anharmonicity, thermal expansion and the spins' part.", "An instability between the calculated wavevectors could be missed, as could a weak one to a uniform strain.", "The Debye temperature is that of a Debye spectrum with the same mean frequency, and can lie far from the usual one, which rests on the sound waves.", "The dispersion's lines are in the reciprocal axes of the conventional cell, and run from Γ up to the wave that doubles the primitive cell. A point with * is interpolated, which is least sure for the lowest branches, and can make a real mode imaginary. At ζ = 0 the longitudinal modes have their shift for that direction. The moments make some equivalent directions unlike. Each line is only one of those, and its indices don't say which.", "Wavevectors q are in the reciprocal axes of the conventional cell.", "The remaining notes are on the crystal's structure and ground state.", "In our tests on oxides, the gap in r²SCAN with a U missed measured ones by 0.5 eV on average, and was about as often too wide as too narrow.", "r²SCAN+U can choose the wrong magnetic order, or give one to a crystal that really has none.", "With a U, an order of the d orbitals can distort a crystal far more than it really does."], "caution": "Some of these results are doubtful; see the notes after them.", "structure": {"cell": {"a": 5.416, "b": 3.06, "c": 5.362, "beta": 112.07}, "sites": [["Fe", "4c", 0.25, 0.25, 0], ["O", "4e", 0, 0.2037, 0.25]], "relaxed_in": "r²SCAN+U (U = 2.5 eV on Fe)", "starting_structure": "a calculated one from the Materials Project"}, "values": {"has_imaginary_modes": false, "highest_frequency_cm-1": 569, "optical_frequencies_at_gamma_cm-1": [148, 153, 267, 269, 284, 302, 357, 372, 522], "highest_longitudinal_frequency_at_gamma_cm-1": 566, "frequencies_at_zone_boundary_cm-1": {"q = (0, 0, 1/2)": [97, 97, 110, 110, 197, 197, 274, 274, 340, 340, 544, 544], "q = (1, 0, 0)": [136, 140, 149, 159, 222, 270, 295, 300, 390, 396, 415, 522], "q = (1/2, 1/2, 1/2)": [141, 151, 161, 174, 234, 274, 303, 329, 336, 437, 480, 515], "q = (1, 0, 1/2)": [145, 145, 174, 174, 242, 242, 311, 311, 379, 379, 479, 479], "q = (1/2, 1/2, 0)": [153, 153, 171, 171, 252, 274, 276, 333, 394, 429, 483, 492]}, "dispersion_cm-1": {"(ζ, 0, 0)": {"ζ = 0": [0, 0, 0, 152, 153, 267, 283, 284, 302, 357, 522, 554], "ζ = 1/4*": [54, 58, 112, 149, 162, 269, 276, 290, 319, 348, 515, 557], "ζ = 1/2": [103, 107, 145, 181, 207, 233, 272, 311, 346, 354, 484, 556], "ζ = 3/4*": [133, 137, 150, 164, 218, 266, 279, 300, 374, 385, 438, 538], "ζ = 1": [136, 140, 149, 159, 222, 270, 295, 300, 390, 396, 415, 522]}, "(0, ζ, 0)": {"ζ = 0": [0, 0, 0, 148, 156, 267, 269, 297, 302, 372, 522, 561], "ζ = 1/4*": [86, 94, 160, 184, 184, 255, 267, 298, 368, 383, 498, 562], "ζ = 1/2": [144, 158, 179, 198, 216, 273, 278, 319, 394, 451, 460, 512], "ζ = 3/4*": [148, 156, 183, 201, 214, 269, 281, 370, 382, 401, 453, 500], "ζ = 1": [136, 140, 149, 159, 222, 270, 295, 300, 390, 396, 415, 522]}, "(0, 0, ζ)": {"ζ = 0": [0, 0, 0, 149, 153, 267, 284, 302, 308, 357, 522, 537], "ζ = 1/8*": [27, 27, 53, 146, 150, 263, 282, 296, 314, 355, 525, 539], "ζ = 1/4*": [54, 54, 103, 138, 142, 253, 276, 288, 324, 350, 532, 542], "ζ = 3/8*": [79, 80, 120, 127, 155, 231, 273, 280, 332, 345, 540, 545], "ζ = 1/2": [97, 97, 110, 110, 197, 197, 274, 274, 340, 340, 544, 544]}}, "density_of_states": {"bin_width_cm-1": 40, "percent_of_modes": [0, 1, 4, 16, 13, 8, 11, 10, 6, 9, 6, 6, 8, 3, 0]}, "mean_frequency_cm-1": 287, "mean_frequency_by_element_cm-1": {"Fe": 198, "O": 376}, "debye_temperature_of_the_mean_frequency_K": 550, "widest_gap_cm-1": 0, "zero_point_energy_meV_per_atom": 53.4, "vibrational_free_energy_meV_per_atom": {"50 K": 53, "100 K": 52, "200 K": 42, "298 K": 24, "600 K": -72, "1000 K": -256}, "vibrational_entropy_J_per_K_mol_atoms": {"50 K": 0.9, "100 K": 4.8, "200 K": 14.1, "298 K": 21.8, "600 K": 37.7, "1000 K": 50.0}, "isochoric_heat_capacity_J_per_K_mol_atoms": {"50 K": 2.7, "100 K": 9.2, "200 K": 17.5, "298 K": 20.9, "600 K": 23.8, "1000 K": 24.5}, "isochoric_specific_heat_at_298_K_J_per_g_K": 0.583, "mean_on_site_force_constant_N_per_m": {"Fe": 151, "O": 143}, "rms_displacement_along_one_axis_at_298_K_Å": {"Fe": 0.075, "O": 0.079}, "rms_displacement_along_one_axis_at_0_K_Å": {"Fe": 0.042, "O": 0.056}, "rms_displacement_by_axis_at_298_K_Å": {"Fe": {"a": 0.075, "b": 0.072, "c": 0.078}, "O": {"a": 0.082, "b": 0.077, "c": 0.082}}}, "measured": ["The measured highest zone-centre phonon that isn't an LO mode is 320 cm⁻¹, at room temperature, by inelastic neutron scattering, for the crystal whose published structure has space group Fm-3m (quoted by Schrettle et al., arXiv:1203.1201, 2012).", "A measured frequency includes anharmonicity, which a harmonic one leaves out, and a mode that the measurement doesn't see can lie higher.", "Measured on FeO (rock salt, Fm-3m): Debye temperature 494 K (298 K, from elastic constants, nonstoichiometric Fe(1-x)O, velocity of sound).", "Measured on FeO (Fm-3m): Debye temperature 493 K (298 K, from elastic constants).", "Measured on FeO (phase not stated): Debye temperature 360 K (calorimetric, from heat capacity near 40 K, apparently counted per formula unit rather than per atom).", "Measured on FeO (Fm-3m): heat capacity 51.1 J/(mol K), or 25.6 J/(K·mol of atoms) (298 K).", "Measured on FeO (Fm-3m): heat capacity 48.12 J/(mol K) (298 K).", "Measured on FeO (Fm-3m): heat capacity 48.1 J/(mol K) (298 K).", "Measured on FeO (rock salt, Fm-3m): highest zone-centre phonon 320 cm⁻¹ (inelastic neutron scattering).", "Measured on FeO (wuestite, Fm-3m): standard entropy 60.75 J/(mol K) (298.15 K).", "Measured on FeO (Fm-3m): standard entropy 59 J/(mol K), or 29.5 J/(K·mol of atoms) (298 K).", "Measured on FeO (cubic, Fm-3m): standard entropy 61 J/(mol K).", "Measured on FeO (rocksalt, Fm-3m): zone-centre LO phonon 15.8 THz, or 527 cm⁻¹ (nonstoichiometric Fe1-xO, neutron scattering).", "Measured on FeO (rocksalt, Fm-3m): zone-centre LO phonon 16 THz, or 534 cm⁻¹ (nonstoichiometric Fe1-xO, infrared).", "Measured on FeO (rocksalt, Fm-3m): zone-centre LO phonon 16 THz (nonstoichiometric Fe1-xO, infrared)."], "ground_state": {"method": "r²SCAN+U", "program": "dft", "energy_above_hull_meV_per_atom": 10, "magnetic_order": "antiferromagnetic"}, "notes_on_the_results": {"notes": ["The zone's boundary is listed only where a wave doubles the cell. The softest mode there has 86% of its kinetic energy on Fe and 14% on O. Fe moves furthest.", "The spectrum has no gap wider than 6 cm⁻¹.", "The forces are those of its calculated antiferromagnetic order at 0 K.", "Its d or f orbitals are ordered, and how its modes split depends on which of their states the search found.", "The remaining notes are on the crystal's structure and ground state.", "The crystal's relaxation began in space group C2/m with 4 atoms in the primitive cell, and didn't keep that symmetry.", "The lowest calculated mixture of competing phases rests on the fitted energy of Fe, with which that metal's compounds are usually off by 0.1 eV for each of its atoms, and seldom by over 0.3. Alloys and other metal-rich compounds of Fe are left out in r²SCAN+U, and one of them might lower the mixture."]}, "run_times": {"this_property": ["r²SCAN+U single point, 146 runs (spin-polarised): from 10 s (8 atoms, 384 k-points) to 96 s (32 atoms, 96 k-points) on 16 vCPUs (AMD EPYC), summing to 1.9 h.", "PBEsol+U single point, 4 runs (8 atoms, spin-polarised): from 5 s (60 k-points, light settings) to 9 s (120 k-points) on 4 vCPUs (AMD EPYC), summing to 28 s.", "PBEsol+U search for the lowest filling of the orbitals, 2 runs (8 atoms, 45 k-points, spin-polarised, light settings): 4 to 6 s each on 4 vCPUs (AMD EPYC).", "PBEsol+U relaxation, 2 runs (8 atoms, spin-polarised): 11 s (120 k-points, 8 steps) and 22 s (490 k-points, 2 steps) on 16 vCPUs (AMD EPYC).", "PBEsol+U single point with band energies (8 atoms, 490 k-points, bands at 217 k-points, spin-polarised): 12 s on 16 vCPUs (AMD EPYC).", "PBEsol+U single point with band energies, 2 runs (8 atoms, 490 k-points, spin-polarised): 16 s (bands at 16 k-points) and 16 s (bands at 11 k-points) on 4 vCPUs (AMD EPYC).", "PBEsol+U DFPT permittivity and Born charges with their ground state (8 atoms, 180 k-points, 720-point k-mesh for the field's response in a reduced basis, 1,200-point k-mesh for the sum of the electric susceptibility, spin-polarised): 2.4 min on 16 vCPUs (AMD EPYC).", "phonopy, phonon spectrum and thermal properties from given force constants (4 atoms): 2 s on 4 vCPUs (AMD EPYC).", "phonopy, phonon density of states from given force constants (4 atoms): 2 s on 4 vCPUs (AMD EPYC).", "phonopy, phonon dispersion from given force constants (4 atoms): 1 s on 4 vCPUs (AMD EPYC).", "Together these used 32 vCPU-hours."]}}